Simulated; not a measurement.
{"formula": "TmCd", "space_group": "Pm-3m", "property": "sound speeds, the Debye temperature, and rough estimates of the thermal conductivity", "method": {"name": "Christoffel's equation for sound, starting from the crystal as relaxed in AM05", "program": "VASP 6.6.1", "run_in": "AM05", "by_quantity": ["Debye temperature, longitudinal speed of sound, transverse speed of sound: AM05, from the elastic constants"], "in_general": "The elastic constants, from strained cells in the ground state's own method, give the speeds and the Debye temperature. Cahill's model gives the conductivity of a glass, and Slack's formula a rough one for the crystal, with no scattering calculated and the anharmonicity guessed from Poisson's ratio. In our test on 51 measured crystals, with r²SCAN's elastic constants, Slack's was typically off by a factor of 2.6, either way. The ground state's own program gives the stresses. Our own scripts fit the elastic constants to them, and apply the published formulas.", "caveats": ["Our PAW files hold the 4f electrons of Tm in the core, as those of a trivalent ion, so its 4f moments and levels are left out unless a method treats that shell by name."]}, "values": {"longitudinal_sound_speed_of_a_polycrystal_in_km/s": 3.34, "shear_sound_speed_of_a_polycrystal_in_km/s": 1.78, "Debye_mean_of_the_sound_speeds_in_km/s": 1.94, "highest_sound_speed_in_any_direction_in_km/s": 3.72, "lowest_sound_speed_in_any_direction_in_km/s": 1.22, "acoustic_impedance_of_a_polycrystal_in_MRayl": 32.4, "Debye_temperature_from_the_elastic_constants_in_K": 200, "least_lattice_thermal_conductivity_at_300_K_by_Cahill's_model_in_W/(m_K)": 0.44, "lattice_thermal_conductivity_at_300_K_by_Slack's_formula_in_W/(m_K)": null}, "structure": {"cell": {"a": 3.639}, "sites": [["Tm", "1a", 0, 0, 0], ["Cd", "1b", 0.5, 0.5, 0.5]], "relaxed_in": "AM05", "starting_structure": "a measured one from the Crystallography Open Database"}, "notes_on_the_results": {"notes": ["Sound, from the elastic constants by VASP's AM05: in a polycrystal 3.34 km/s lengthwise and 1.78 in shear, from a bulk modulus of 66.9 GPa, a shear modulus of 30.8 GPa and a density of 9.69 g/cm³. Its acoustic impedance is 32.4 MRayl.", "The three waves' speeds in km/s are 2.98, 2.29 and 2.29 along a. Over all directions they range from 1.22 to 3.72.", "Debye temperature: 200 K, from a mean speed of 1.94 km/s, which is over the single crystal's directions and weights the slowest waves most.", "Cahill's model gives 0.44 W/(m K) at 300 K for the conductivity that its lattice would have as a glass, which is roughly the least that it could have.", "In AM05 it is a metal, whose electrons carry and scatter heat, so Slack's estimate is left out."]}, "run_times": {"this_calculation": ["The learned potential PET-OMat, finite-difference Hessian to precondition DFT's relaxation, 2 runs (2 atoms): 2 s each on 4 vCPUs (Intel Xeon).", "VASP, AM05 relaxation in a fixed cell for the elastic constants, 2 runs (2 atoms, 22×22×22 k-mesh, 1 step): 95 s to 2.0 min each on 16 vCPUs.", "Together these used 58 vCPU-minutes."]}}